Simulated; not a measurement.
{"formula": "SnHPO4", "space_group": "P2_1/c", "property": "point defect", "of": {"defect": "Cl on O's site", "site": ["O", "4e", 0.4878, 0.0805, 0.7699]}, "method": {"name": "DD-RSH-CAM supercell at one k-point, with the atoms held where r²SCAN+rVV10 left them after a search in PBEsol, and corrected for its size", "program": "VASP 6.6.1, with our DFT code for the band gap and the permittivities, and pydefect 0.10.1 for the correction", "known_error": "Seventeen donors' levels were 0.19 eV from measured ones on average, but the six deeper than 0.1 eV were 0.4 off and the worst 1.7."}, "notes": ["Charges from +3 to −1 were calculated, in a supercell of 112 atoms whose images lie 10.1 Å apart. There, at one mean-value k-point, away from Γ, VASP relaxed 18 defect structures with PBEsol, and then, with r²SCAN+rVV10, the best at each charge that the defect held. A relaxation stops, often at its first step in the second functional, once it is predicted to gain under 4 meV more in the first or 8 meV in the second, and that gain is counted. One that runs out of steps may have up to 50 meV left. The size correction (after Kumagai and Oba) uses a static permittivity of 10 to 44 by axis. Of three sites it is on the one that is lowest at a charge of +1, by 0.18 and 0.32 eV in PBEsol. Its other charges were started only there, and on another site its levels may differ. Of the four sites that O has, only three were calculated.", "Only the nearest neighbours are listed, so longer bonds may be left out.", "In our tests on nine oxides of Zn, Cd or main-group metals, DD-RSH-CAM's gap was always wider than the measured one, by 0.7 eV on average. So this gap may be too wide, and levels may lie nearer one edge or both than is given.", "The remaining notes are on the crystal's structure and ground state.", "The gap in r²SCAN+rVV10 is typically 20 to 30% too narrow, by our tests."], "caution": "Some of these results are doubtful; see the notes after them.", "structure": {"cell": {"a": 4.595, "b": 13.431, "c": 5.753, "beta": 98.37}, "sites": [["Sn", "4e", 0.0609, 0.1552, 0.119], ["H", "4e", 0.4118, 0.0131, 0.7093], ["P", "4e", 0.4184, 0.6506, 0.9251], ["O", "4e", 0.186, 0.7183, 0.7864], ["O", "4e", 0.3127, 0.2135, 0.4658], ["O", "4e", 0.3039, 0.59, 0.1151], ["O", "4e", 0.4878, 0.0805, 0.7699]], "relaxed_in": "r²SCAN+rVV10", "starting_structure": "a measured one from the Crystallography Open Database"}, "values": {"host_band_gap_eV": 5.69, "stable_charges": [1, -1], "transition_levels": [{"charges": "+1/-1", "above_valence_band_eV": 3.25, "below_conduction_band_eV": 2.43}]}, "ground_state": {"method": "r²SCAN+rVV10", "program": "our DFT code", "energy_above_hull_meV_per_atom": 0, "magnetic_order": "none"}, "notes_on_the_results": {"notes": ["VASP then ran DD-RSH-CAM on three of the defect's structures and on the perfect cell, with the atoms held. Those are the states that were stable in r²SCAN or might become so, and the hybrid hasn't tested any other charge. The valence-band top is the perfect cell's highest level, moved by r²SCAN's step from its k-point to the true top, and the gap of 5.7 eV is DD-RSH-CAM's by our DFT code. These values leave out spin–orbit coupling, which narrows the ground state's gap by 0.03 eV. DD-RSH-CAM's share of exact exchange falls from 100% at short range to 30% at long range, which is the inverse of the crystal's electronic permittivity, and is half way between at 0.4 Å.", "As the Fermi level rises through the gap, the defect's charge goes from +1 to −1. (+1/−1) lies 3.25 eV above the valence-band top and 2.43 eV below the conduction-band bottom. It takes more than one electron at once (negative U), and there the charge 0 lies 0.90 eV higher.", "Counting from the valence-band top, the study from r²SCAN+rVV10's energies, in HSE06's gap of 4.5 eV, has (+1/−1) at 2.40 eV. That puts (+1/−1) 2.05 eV below HSE06's conduction-band bottom.", "At a charge of +1, it has 1 H at 1.88 Å and 1 P at 2.08 Å, where O had 1 H at 1.01 Å and 1 P at 1.57 Å, and lies 0.4 Å off the site, and one H atom has moved 0.8 Å away from the defect's site. At a charge of −1, it has 2 H at 2.11 to 2.44 Å, where O had 1 H at 1.01 Å, and lies 1.2 Å off the site, and one H atom has moved 1.1 Å off its site.", "At a charge of +1, DD-RSH-CAM leaves a force of 1.5 eV/Å, net of any in the perfect cell, on an atom, so that state might gain up to some tenths of an eV by relaxing."]}, "run_times": {"this_property": ["Our DFT code, r²SCAN DFPT permittivity and Born charges with their ground state (28 atoms, 30 k-points, further k-points of its own for the field's response): 31 s on 16 vCPUs (AMD EPYC).", "Our DFT code, RPA@r²SCAN dielectric matrix at one q-point with its ground state (28 atoms, 3 k-points, 1,465 empty bands, 150 eV screening cutoff): 33 s on 16 vCPUs (AMD EPYC).", "Our DFT code, DD-RSH-CAM single point (28 atoms, 16 k-points): 52 s on 16 vCPUs (AMD EPYC).", "Our DFT code, r²SCAN single point (28 atoms, 30 k-points): 19 s on 4 vCPUs (AMD EPYC).", "Our DFT code, r²SCAN single point (28 atoms, 112 k-points): 16 s on 16 vCPUs (AMD EPYC).", "Our DFT code, r²SCAN single point with band energies, 2 runs (28 atoms, 30 k-points): 16 s (bands at 72 k-points) and 17 s (bands at 17 k-points) on 16 vCPUs.", "Our DFT code, HSE06 single point (28 atoms, 16 k-points): 72 s on 16 vCPUs (AMD EPYC).", "Our DFT code, r²SCAN single point with band energies (28 atoms, 72 k-points, bands at 4 k-points): 16 s on 16 vCPUs (AMD EPYC).", "Our DFT code, r²SCAN DFPT Γ-point phonons, permittivity and Born charges with their ground state (28 atoms, 30 k-points, further k-points of its own for the field's response): 73 s on 16 vCPUs (AMD EPYC).", "pydefect, finite-size charge corrections, 19 runs: 2 to 4 s each on 4 vCPUs (AMD EPYC), summing to 64 s.", "Its runs, timed or not, include those on the perfect crystal, and the semilocal search for the defect's structures."]}}